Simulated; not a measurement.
{"step": "RhCl2* → RhCl* + Cl*", "covered_by": "P*, 4 in the cell, or 3.7 a nm²", "face": "Rh(211)", "about": "Part of a network of reactions for the thermal atomic layer deposition of Rh on itself. The slab was cut from the crystal at rev-vdW-DF2's lattice (a = 3.811 Å), and is 8.4 Å thick, with its lowest 50% of atoms held. It has (111) terraces three atoms wide, between (100) steps. In rev-vdW-DF2's tests of this slab with Cl, CO and an adatom, a finer k-mesh than the energies' moved an energy of adsorption by up to 0.02 eV (1.3%), a wider cell (where the site was the same) by 0.006 eV (0.4%), and more held layers by 0.03 eV (1.7%), where the percentages are of those energies' mean size. The clean slab has no moment in rev-vdW-DF2, but r²SCAN+rVV10 has a magnetic state that is 2 meV an atom lower, which isn't used.", "method": "Plane-wave PAW DFT in our DFT code. rev-vdW-DF2 made the structures and vibrations, from starts that learned potentials proposed, and r²SCAN+rVV10, optB88-vdW and RPBE are single points on those structures. optB88-vdW is close kin to rev-vdW-DF2, so their agreement shows little. RPBE has no dispersion, so it binds large fragments too weakly, to the slab and to each other. A star marks what is adsorbed. Energies are electronic, with no zero-point energy unless they say so. PET-MAD ran with D3 dispersion. The slab is Rh72, with its lowest 36 atoms held, in a cell of 1.07 nm² by 25 Å, with a dipole correction. Its k-mesh is 2×2 shifted for structures and 3×3 for energies, which are extrapolated from a Gaussian smearing of 0.2 eV. Each energy had a search for lower electronic states. rev-vdW-DF2's also tested for a magnet, and the other methods have spin only where it found one. In a bond or a structure the slab's atoms are marked (s) and the layer's (l), and z is from the slab's highest atom under the layer alone. Atoms count as bonded within 1.22 times the sum of their covalent radii plus 0.1 Å, and hollows of different stacking aren't told apart. Wavenumbers are with the slab held still, so by the reduced mass the stretch of a bond to one of its atoms is too low, by up to about half where that atom is much the lighter. The layer is held still too, so the stretch of a heavy atom's bond to one of its light atoms can be several times too low. The layer serves as the surface. Its atoms stay near their places in the lowest arrangement found in which all touch the slab, and none of the slab's moves by over about 1.8 Å. Each energy is taken against that layer alone. Whatever the equation names is added to the whole layer. Whether such a layer would form, or last at a process's temperature, isn't tested here. Each reactant and product is at its lowest found, in a cell of its own with the whole layer.", "the_layer_alone_in_rev-vdW-DF2": {"copies_by_their_bonds": {"P to 5 Rh": 3, "P to 3 Rh": 1}}, "search": "The learned potential PET-MAD began 18 scans and 40 guesses with the bonds half made, and refined the lowest. DFT tried 3 of its lowest paths, and a lower one may exist. Moves between sites are taken to be faster than the step.", "known_errors": ["Against 15 barriers of small molecules on Ru, Rh, Ir and NiAl, derived from measurements (three are those of functionals that match molecular beams, one of them RPBE), the mean absolute error was 0.41 eV (46% of the mean size) in rev-vdW-DF2, 0.50 (55%) in r²SCAN+rVV10, 0.35 (39%) in optB88-vdW and 0.16 (18%) in RPBE. On average rev-vdW-DF2 put the 7 from the gas 0.56 eV (77%) too low, the 5 splittings on the surface 0.29 eV (31%) too low and the 3 recombinations 0.28 eV (22%) too high. In rev-vdW-DF2, 29 differences between them of over 0.2 eV (0.87 on average) were 58% off, and 86% had the right sign. So rev-vdW-DF2 missed our pass mark (0.2 eV and 25%, with differences under 50% off and 85% right in sign). RPBE met it. Trends between faces are barely tested. No measured case had a halogen, a precursor or a large ligand, or was on Mo or a silicide.", "In all 26 whole reactions that were checked against tabulated enthalpies (of metal halides, carbonyls and RuO₄), all four methods put the way from the gaseous precursor to the film too far uphill, by a mean 1.6 to 1.9 eV a molecule (47% to 57% of the mean size). Their spread doesn't show this error, and how it's shared among the steps is unknown.", "That check is of clean faces. Among spectators only two values were checked, water's binding among O on Ru and CO's barrier to burning among O on Rh (with 0.44 of a layer, against the measured 0.5), and the mean absolute error was 0.18 eV (20% of the mean size) in rev-vdW-DF2, 0.33 (37%) in r²SCAN+rVV10, 0.18 (21%) in optB88-vdW and 0.27 (30%) in RPBE. These are too few for a pass.", "A lower arrangement may exist. A fragment that is no step's reactant has seldom had such a start.", "Of 161 random states and tops on covered faces, a search twice as long from another seed found one lower by over 0.1 eV for 29 (18%), by 1.12 eV at most, and only a higher one for 25. It found one for 1 of the 2 that had none.", "In 14 random cases with no spin in the narrower cells, VASP's r²SCAN+rVV10 gave the saddles' heights over their two ends within 0.008 eV of this program's on average (1.0% of their mean size), and 0.04 eV at worst."], "outcome": "The top is a saddle that was converged on DFT's forces, with a negative curvature along its mode. DFT relaxations from its two sides gave the structures before and after it. Those could stop at 0.05 eV/Å, so either may be a shelf and no true minimum.", "top_above_the_reactants_eV": {"covered": {"rev-vdW-DF2": 0.05, "r²SCAN+rVV10": 0.01, "optB88-vdW": 0.06, "RPBE": 0.04, "range": "0.05 eV, of values near zero (0.05 eV without RPBE)"}, "clean": {"rev-vdW-DF2": 0.14, "r²SCAN+rVV10": 0.13, "optB88-vdW": 0.15, "RPBE": 0.11}}, "top_above_the_products_eV": {"covered": {"rev-vdW-DF2": 0.48, "r²SCAN+rVV10": 0.45, "optB88-vdW": 0.5, "RPBE": 0.63, "range": "0.18 eV, 35% of their mean size (0.05 eV without RPBE)"}, "clean": {"rev-vdW-DF2": 0.5, "r²SCAN+rVV10": 0.49, "optB88-vdW": 0.5, "RPBE": 0.62}}, "reaction_energy_eV": {"covered": {"rev-vdW-DF2": -0.43, "r²SCAN+rVV10": -0.44, "optB88-vdW": -0.44, "RPBE": -0.59, "range": "0.16 eV, 34% of their mean size (0.01 eV without RPBE)", "signs": "agree"}, "clean": {"rev-vdW-DF2": -0.36, "r²SCAN+rVV10": -0.36, "optB88-vdW": -0.35, "RPBE": -0.51}}, "rise_of_the_top_from_the_clean_face_eV": {"rev-vdW-DF2": 0.63, "r²SCAN+rVV10": 0.73, "optB88-vdW": 0.7, "RPBE": 0.81, "range": "0.18 eV, 25% of their mean size (0.10 eV without RPBE)", "signs": "agree"}, "rates": {"about": "By transition-state theory, at kT/h over the highest in free energy of the top and the two sides, with no tunnelling, diffusion or count of equivalent paths. Where two fragments meet, a constant is per site, and is to be multiplied by both coverages. The adsorbate's atoms vibrate harmonically on a rigid slab, with imaginary modes and those under 50 cm⁻¹ raised to that, which understates the entropy of what is loosely bound. They leave out the layer's own vibrations and the entropy of its arrangements.", "°C": [200, 300, 400], "forward": {"rev-vdW-DF2_zero_point_change_to_the_top_eV": -0.01, "rev-vdW-DF2_prefactor_over_the_top_at_300_°C_per_s": "2.2e+12", "log10_rate_constant_per_s": {"rev-vdW-DF2": [11.9, 12.0, 12.0], "r²SCAN+rVV10": [12.3, 12.3, 12.3], "optB88-vdW": [11.8, 11.9, 12.0], "RPBE": [12.0, 12.1, 12.1], "range": [0.5, 0.4, 0.3], "range_without_RPBE": [0.5, 0.4, 0.3]}}, "backward": {"rev-vdW-DF2_zero_point_change_to_the_top_eV": -0.01, "rev-vdW-DF2_prefactor_over_the_top_at_300_°C_per_s": "2.4e+12", "log10_rate_constant_per_s": {"rev-vdW-DF2": [7.4, 8.3, 8.9], "r²SCAN+rVV10": [7.7, 8.5, 9.1], "optB88-vdW": [7.2, 8.1, 8.7], "RPBE": [5.8, 7.0, 7.8], "range": [1.9, 1.5, 1.3], "range_without_RPBE": [0.5, 0.4, 0.4]}}}, "in_rev-vdW-DF2": {"apart": {"RhCl2*": "Rh to 2 P and 5 Rh; Cl to 1 Rh; Cl to 2 Rh", "RhCl*": "Rh to 2 P and 5 Rh; Cl to 2 Rh", "Cl*": "Cl to 2 Rh"}, "along_the_path": {"before": {"eV_against_the_top_on_the_structures_mesh": -0.03, "parting_Rh1–Cl3_Å": 2.45, "bonded": "Rh to 2 P and 5 Rh; Cl to 2 Rh; Cl to 1 Rh"}, "top": {"eV_against_the_top_on_the_structures_mesh": 0.0, "parting_Rh1–Cl3_Å": 3.15, "bonded": "Rh to 2 P and 5 Rh; Cl to 2 Rh; Cl to 3 Rh"}, "after": {"eV_against_the_top_on_the_structures_mesh": -0.49, "parting_Rh1–Cl3_Å": 4.98, "bonded": "Rh to 2 P and 5 Rh; Cl to 2 Rh (×2)"}}, "at_the_top": {"bonds_to_the_slab_Å": {"Rh1–P(l)": [2.5, 2.74], "Rh1–Rh(s)": [2.63, 2.68, 2.7, 2.71, 2.77], "Cl2–Rh(s)": [2.47, 2.48], "Cl3–Rh(s)": [2.38, 2.56, 2.67]}, "own_bonds_Å": {"Rh1–Cl2": 2.51}, "bader_charge_e": -0.62, "bader_charges_e": {"Rh1": 0.18, "Cl2": -0.39, "Cl3": -0.41}, "work_function_eV": {"the_layer_alone": 5.29, "with_it": 5.3}, "wavenumbers_cm-1": "35i 83 92 115 121 140 161 217 230", "structure_Å": "Rh1 0.00 0.00 0.72; Cl2 -1.41 -1.61 2.03; Cl3 0.51 3.02 1.46; Rh(s) -1.08 0.92 -1.58; Rh(s) 0.98 -0.76 -1.60; Rh(s) 1.34 1.78 -0.76; Rh(s) -2.53 -0.84 -0.04; Rh(s) -0.45 -2.56 -0.05; P(l) 1.80 -1.69 0.36; P(l) -2.24 1.53 0.35; Rh(s) -0.82 3.50 -0.67; Rh(s) 1.75 4.42 -0.02"}}, "run_times": ["a search for a fragment's layers with the learned potential PET-MAD (97 atoms): 4,786 s on 16 vCPUs (AMD EPYC).", "anneals by molecular dynamics, and relaxations with a learned potential, and not DFT (76 atoms): 78 s on one shared H100.", "relaxations with a learned potential, and not DFT (76 atoms): 1 s on one shared H100.", "rev-vdW-DF2 relaxation of a slab in our DFT code, 4 runs (76 atoms): 58 to 83 s each on 16 vCPUs (AMD EPYC, Intel Xeon).", "rev-vdW-DF2 single point on a slab in our DFT code, with a search for lower electronic states, 3 runs (76 to 79 atoms): 46 to 1,038 s each on 16 vCPUs (AMD EPYC, Intel Xeon).", "a search for a fragment's poses with the learned potential PET-MAD (79 atoms): 743 s on 16 vCPUs (Intel Xeon).", "a search for a step's saddles with the learned potential PET-MAD (79 atoms): 1,375 s on 16 vCPUs (Intel Xeon).", "rev-vdW-DF2 search for a saddle and its ends in our DFT code, with the learned potential PET-MAD choosing the steps (79 atoms): 2,707 s on 16 vCPUs (Intel Xeon).", "r²SCAN+rVV10 single point on a slab in our DFT code, with a search for lower electronic states, 2 runs (76 to 79 atoms): 233 to 309 s each on 16 vCPUs (AMD EPYC, Intel Xeon).", "optB88-vdW single point on a slab in our DFT code, with a search for lower electronic states, 2 runs (76 to 79 atoms): 55 to 116 s each on 16 vCPUs (AMD EPYC).", "RPBE single point on a slab in our DFT code, with a search for lower electronic states, 2 runs (76 to 79 atoms): 71 to 134 s each on 16 vCPUs (AMD EPYC, Intel Xeon).", "rev-vdW-DF2 force constants of an adsorbate by finite differences in our DFT code (79 atoms): 618 s on 16 vCPUs (Intel Xeon)."]}